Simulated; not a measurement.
{"formula": "Ag2HgGeS4", "space_group": "Pc", "property": "spin–orbit splittings at the band edges", "method": {"name": "r²SCAN with spin–orbit coupling", "program": "dft", "known_error": "In our tests on 11 semiconductors with no atom heavier than tellurium, r²SCAN's split-off energies were typically 5% under the measured ones (in Carrier and Wei, arXiv:cond-mat/0403409), while its gaps are usually too narrow, and its spin splittings have had only one test against measurement (Sakano et al., arXiv:1205.3005)."}, "notes": ["The bands, and so the gap, were made self-consistent with spin–orbit coupling, with no atom moved.", "The remaining notes are on the crystal's structure and ground state.", "r²SCAN puts Cu's and Ag's filled d levels too high, so such a compound's gap is typically 0.6 to 1.1 eV too narrow, and can close."], "caution": "Some of these results are doubtful; see the notes after them.", "structure": {"cell": {"a": 6.661, "b": 6.928, "c": 10.405, "beta": 129.46}, "sites": [["Ag", "2a", 0, 0.1512, 0], ["Ag", "2a", 0.2283, 0.317, 0.7537], ["Hg", "2a", 0.7211, 0.3116, 0.2383], ["Ge", "2a", 0.491, 0.1822, 0.4975], ["S", "2a", 0.1596, 0.1835, 0.5001], ["S", "2a", 0.3676, 0.3322, 0.267], ["S", "2a", 0.6081, 0.1179, 0.9922], ["S", "2a", 0.8278, 0.3295, 0.7285]], "relaxed_in": "r²SCAN", "starting_structure": "a calculated one from the Materials Project"}, "values": {"r²SCAN_gap_without_the_coupling_eV": 0.87, "r²SCAN_gap_with_the_coupling_eV": 0.85, "valence_top_at": "Γ", "conduction_bottom_at": "Γ", "valence_spin_splitting_meV": 0, "valence_spin_splitting_coefficient_α_eV_Å": 0.07, "conduction_spin_splitting_meV": 0, "conduction_spin_splitting_coefficient_α_eV_Å": 0.05}, "ground_state": {"method": "r²SCAN", "program": "dft", "energy_above_hull_meV_per_atom": 0, "magnetic_order": "none"}, "notes_on_the_results": {"notes": ["r²SCAN's gap with the coupling, 0.85 eV, is well under HSE06's with spin–orbit coupling, 1.53, which can make the spin splittings many times too large.", "Without the coupling, neither edge is a threefold level that lies clear of the other bands, so no split-off energy is given.", "Spins at the valence edge: the band's two branches lie within 1 meV of each other. Near Γ they part by 2αk, with a linear coefficient α of 0.07 eV Å roughly along [1 0 1], under 0.05 along [0 1 0], and next to nothing at right angles to both. The spins circle round the point at right angles to k, in Rashba's pattern. Their component along any one axis makes up at most 73% of their squared length, with each direction of k weighted by its splitting squared. Rashba's pattern makes up 89% of the spins' squared length, with the same weights.", "Spins at the conduction edge: the band's two branches lie within 1 meV of each other. Near Γ they part by 2αk, with a linear coefficient α of 0.05 eV Å roughly along [3 0 2], under 0.05 along [0 1 0], and next to nothing at right angles to both. The spins mix Rashba's pattern with Dresselhaus's. Their component along any one axis makes up at most 65% of their squared length, with each direction of k weighted by its splitting squared. Rashba's pattern makes up 82% of the spins' squared length, with the same weights."]}, "run_times": {"this_property": ["r²SCAN+SOC single point with band energies (16 atoms, 48 k-points, with a search for the band edges over many further k-points): 1.9 min on 16 vCPUs (AMD EPYC)."]}}